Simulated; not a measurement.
{"formula": "Zr5Al3C", "space_group": "P6_3/mcm", "property": "surface energy and work function", "of": {"face": "(1 0 -1 0)", "termination": "Al, with Zr at 0.49 Å beneath it as cut"}, "method": {"name": "r²SCAN on a slab", "program": "dft", "known_error": "In our r²SCAN tests, work functions were 0.2 eV too low on average and up to 0.7 (37 faces of 16 crystals), and five elements' mean surface energies within 21% of measurement; compounds' are untested."}, "notes": ["The surface stress is rough: in our test on one face of a metal, it went from 0.8 to 1.9 N/m with the mesh and the thickness.", "The cut breaks 25.6 Zr–Al (2.90 to 3.12 Å), 17.1 Zr–Zr (3.61 Å) and 8.5 Al–Al (3.27 Å) bonds per nm², for the two new faces together.", "The slab is bare and stoichiometric. A learned potential (PET-OMat) chose its cut and starting positions, from which r²SCAN relaxed it, with its middle held. A reconstruction may have been missed, and no other thickness was tried."], "values": {"surface_energy_J_per_m2": 1.71, "work_function_eV": 4.59, "tensile_surface_stress_averaged_over_directions_N_per_m": 2.2, "outer_atoms_move_out_from_slab_middle_A": {"Al": 0.01}}, "structure": {"cell": {"a": 8.306, "c": 5.646}, "sites": [["Zr", "4d", "1/3", "2/3", 0], ["Zr", "6g", 0.2232, 0, 0.25], ["Al", "6g", 0.5989, 0, 0.25], ["C", "2b", 0, 0, 0]], "relaxed_in": "r²SCAN", "starting_structure": "a calculated one from the Materials Project", "slab": {"atoms": 36, "thickness_A": 14.4, "surface_cell": {"a": 5.65, "b": 8.31, "gamma": 90.0}}}, "ground_state": {"method": "r²SCAN", "program": "dft", "energy_above_hull_meV_per_atom": 61, "magnetic_order": "none"}, "run_times": {"this_property": ["The learned potential PET-OMat, first guess at the structure, which DFT may not use (18 atoms): 10 s on 4 vCPUs (AMD EPYC).", "The learned potential PET-OMat, screening and relaxations of candidate slabs, 3 runs (at most 112 atoms): from 82 s (1 face) to 4.0 min (12 faces) on 16 vCPUs (AMD EPYC), summing to 8.4 min.", "r²SCAN relaxation in a fixed cell, 7 runs (cell with vacuum): from 62 s (36 atoms, 35 k-points, 3 steps) to 2.3 h (108 atoms, 12 k-points, 9 steps) on 16 vCPUs, summing to 4.2 h.", "r²SCAN single point, 12 runs: from 8 s (18 atoms, 588 k-points) to 22 min (108 atoms, 21 k-points, cell with vacuum) on 16 vCPUs, summing to 40 min.", "r²SCAN single point (108 atoms, 24 k-points, cell with vacuum): 7.8 min on 32 vCPUs (AMD EPYC).", "Together these used 84 vCPU-hours.", "These runs were for 7 cuts of its faces together."]}}